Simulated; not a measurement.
{"formula": "LaCuSnSeS2", "space_group": "Cmcm", "property": "electric field gradients and quadrupole couplings", "method": {"name": "r²SCAN", "program": "dft", "known_error": "In our tests on 74 crystals, 83 quadrupole couplings of various elements lay typically 10% from the measured ones, and within 25% four times in five, though small ones can be far off."}, "notes": ["The gradients are for atoms at rest. Vzz is the tensor's principal value of largest size. A coupling is the size of eQVzz/h, for the isotope's tabulated quadrupole moment Q (Stone, IAEA, INDC(NDS)-0833, 2021).", "Spin–orbit coupling is left out, which can move the gradients at and beside Sn. In our tests it moved some heavy elements' by next to nothing, and Bi's in Bi₂Se₃ by over half.", "The remaining notes are on the crystal's structure and ground state.", "r²SCAN puts Cu's and Ag's filled d levels too high, so such a compound's gap is typically 0.6 to 1.1 eV too narrow, and can close."], "caution": "Some of these results are doubtful; see the notes after them.", "values": {"sites": {"La": {"Vzz_1e21_V_per_m2": 4.13, "asymmetry": 0.03, "isotope": "139La", "quadrupole_coupling_size_MHz": 20.6, "highest_NQR_line_MHz": 4.41}, "Cu": {"Vzz_1e21_V_per_m2": 2.11, "asymmetry": 0.87, "Vzz_axis": "along a", "isotope": "63Cu", "quadrupole_coupling_size_MHz": 11.2, "highest_NQR_line_MHz": 6.29}, "Sn": {"Vzz_1e21_V_per_m2": 2.89, "asymmetry": 0.98}, "Se": {"Vzz_1e21_V_per_m2": -14.4, "asymmetry": 0.26}, "S": {"Vzz_1e21_V_per_m2": 2.42, "asymmetry": 0.36, "isotope": "33S", "quadrupole_coupling_size_MHz": 4.06, "highest_NQR_line_MHz": 2.07}}}, "structure": {"cell": {"a": 4.042, "b": 12.997, "c": 11.193}, "sites": [["La", "4a", 0, 0, 0], ["Cu", "4c", 0, 0.4706, 0.25], ["Sn", "4c", 0, 0.7718, 0.25], ["Se", "4c", 0, 0.087, 0.25], ["S", "8f", 0, 0.3616, 0.0871]], "relaxed_in": "r²SCAN", "starting_structure": "a calculated one from the Open Quantum Materials Database"}, "ground_state": {"method": "r²SCAN", "program": "dft", "energy_above_hull_meV_per_atom": 127, "magnetic_order": "none"}, "notes_on_the_results": {"notes": ["By Löwdin's projections, Cu's d orbitals hold 9.76 electrons, and dxy + dx²−y² − (dxz + dyz)/2 − dz² is −0.02, with z along the axis of Vzz. These counts move charge from anions to cations, so they compare only between sites with like neighbours, and to about 0.03 electron. A positive imbalance makes Vzz more positive, but uneven p orbitals, which aren't counted, often outweigh it.", "Where the asymmetry is near 1, Vzz's sign and axis say little."]}, "run_times": {"this_property": ["r²SCAN single point with electric field gradients (12 atoms, 162 k-points): 23 s on 4 vCPUs (AMD EPYC).", "r²SCAN single point (12 atoms, 162 k-points): 33 s on 4 vCPUs (AMD EPYC).", "Together these used 3.7 vCPU-minutes."]}}